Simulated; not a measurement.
{"formula": "SrAlVO5", "space_group": "C2/c", "property": "relaxed structure and formation energy", "method": {"name": "r²SCAN", "program": "dft", "known_error": "On oxides and halides in our tests, it missed measured formation enthalpies by 0.07 eV per atom and volumes by 1% on average. Its competing phases and elements may have used any of our builds. Put on one zero, their energies agreed within 0.13 meV per atom in nine of ten, but about one magnetic run in fifty ended in another state."}, "notes": ["A learned potential took the relaxation's first steps, and DFT finished it. No distortion of lower symmetry was looked for, except any that an order of spins or orbitals brings, so the crystal may be unstable against one.", "The hull is built from a list of measured and predicted phases of these elements, in the same method. Most of those were relaxed by a learned potential and then loosely by DFT, which in a few left the potential's cell as it was.", "In our tests the cohesive energies of 22 transition metals missed by 0.4 eV per atom on average, and a compound carries its elements' errors in proportion.", "A label such as O1 counts that element's sites, in the structure's order.", "The formation energy is relative to fcc Sr (ferromagnetic in r²SCAN, unlike the real metal; the moments lower that metal by about 8 meV per Sr atom), fcc Al, bcc V and O₂ molecules.", "Our list of phases has no other structure of this formula, so none was compared.", "In our tests on thirteen oxides of pentavalent V, the gap in r²SCAN was from 13% narrower than the measured one to 30% wider, and more often wider."], "structure": {"cell": {"a": 6.778, "b": 9.062, "c": 6.844, "beta": 111.2}, "sites": [["Sr", "4e", 0, 0.325, 0.25], ["Al", "4a", 0, 0, 0], ["V", "4e", 0, 0.6863, 0.25], ["O", "4e", 0, 0.0568, 0.25], ["O", "8f", 0.1007, 0.2011, 0.6068], ["O", "8f", 0.1877, 0.4262, 0.9165]], "relaxed_in": "r²SCAN", "before_relaxation": {"source": "a calculated one from the Alexandria database", "space_group": "C2/c", "cell": {"a": 6.882, "b": 9.173, "c": 6.94, "beta": 111.43}, "sites": [["Sr", "4e", 0, 0.323, 0.25], ["Al", "4a", 0, 0, 0], ["V", "4e", 0, 0.6851, 0.25], ["O", "4e", 0, 0.0563, 0.25], ["O", "8f", 0.0998, 0.2013, 0.6051], ["O", "8f", 0.1894, 0.4285, 0.9157]]}}, "values": {"formation_energy_eV_per_atom": -3.047, "energy_above_hull_meV_per_atom": 72, "cohesive_energy_eV_per_atom": 6.08, "band_gap_eV": 2.65, "gap_is_direct": false, "least_direct_gap_eV": 2.67, "density_g_per_cm3": 4.16, "volume_Å3_per_atom": 12.25, "magnetic_order": "none", "dimensions_of_bonding": 3, "is_polar": false, "nearest_neighbours_Å": {"V–O": 1.7, "Al–O": 1.79, "Sr–O": 2.43}, "neighbours": {"Sr": "9 O (7 at 2.43 to 2.64 and 2 at 3.13 Å) [2 more O at 3.56 Å]", "Al": "6 O (2 at 1.79, 2 at 1.99 and 2 at 2.09 Å) [AlO₆ octahedron, uneven bonds]", "V": "4 O (2 at 1.70 and 2 at 1.72 Å) [VO₄ tetrahedron]", "O1": "2 Al at 1.79 Å (146° apart) and 1 Sr at 2.43 Å", "O2": "1 V at 1.72 Å, 1 Al at 1.99 Å (V–O–Al 127°) and 2 Sr at 2.53 and 2.55 Å", "O3": "1 V at 1.70 Å, 1 Al at 2.09 Å (V–O–Al 144°) and 2 Sr at 2.64 and 3.13 Å"}, "shortest_distances_of_other_pairs_Å": {"Sr–V": 3.27, "Al–V": 3.32, "Sr–Al": 3.41, "Al–Al": 3.42}, "lowest_mixture_of_other_formulas": [{"formula": "Sr2V2O7", "space_group": "P-1", "share_of_atoms": 0.688, "formation_energy_eV_per_atom": -3.033, "structure_is_from": "the Materials Project"}, {"formula": "Al2O3", "space_group": "R-3c", "share_of_atoms": 0.312, "formation_energy_eV_per_atom": -3.308, "structure_is_from": "the Materials Project"}], "energy_above_that_mixture_meV_per_atom": 72}, "notes_on_the_results": {"notes": ["Through its 9 O, Sr shares edges with 4 Sr, 4 Al and 3 V, and corners with 2 Al and 2 V. Through its 6 O, Al shares edges with 4 Sr, and corners with 2 Sr, 2 Al (Al–O–Al 146°) and 4 V. Through its 4 O, V shares edges with 3 Sr, and corners with 2 Sr and 4 Al.", "No moments survive from a start with parallel spins.", "The band gap is indirect, from a point near k = (0.06, 0, 0.36) to the zone-boundary point k = (0, 1, 0). The least direct gap lies at the zone-boundary point k = (0, 1, 0). Here k is in the reciprocal axes of the conventional cell."]}, "run_times": {"relaxation_and_ground_state": ["The learned potential PET-OMat, first guess at the structure, which DFT may not use (16 atoms): 7 s on 4 vCPUs (AMD EPYC).", "r²SCAN single point (16 atoms, 48 k-points, spin-polarised): 14 s on 4 vCPUs (AMD EPYC).", "r²SCAN single point (16 atoms, 192 k-points): 8 s on 16 vCPUs (AMD EPYC).", "r²SCAN relaxation (16 atoms, 48 k-points, 6 steps): 7 s on 16 vCPUs (AMD EPYC).", "r²SCAN single point with band energies (16 atoms, 48 k-points, bands at 117 k-points): 8 s on 16 vCPUs (AMD EPYC).", "r²SCAN single point with band energies, 2 runs (16 atoms, 48 k-points): 13 s (bands at 25 k-points) and 17 s (bands at 50 k-points) on 4 vCPUs (AMD EPYC).", "Together these used 9.5 vCPU-minutes."]}}